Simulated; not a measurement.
{"step": "HCl* → Cl* + H*", "covered_by": "Cl*, 8 in the cell, or 7.8 a nm²", "face": "IrAl(110)", "about": "Part of a network of reactions for the thermal atomic layer deposition of IrAl on itself. The slab was cut from the crystal at rev-vdW-DF2's lattice (a = 3.006 Å), and is 6.5 Å thick, with its lowest 50% of atoms held and Al and Ir outermost. In rev-vdW-DF2 it had the lowest surface energy, by only 1 to 3%, of 8 endings of 5 low-index faces that aren't polar, each in its smallest cell, at chemical potentials midway between those of the film's equilibria with its two neighbouring solids. In rev-vdW-DF2's tests of this slab with Cl, CO and an adatom, a finer k-mesh than the energies' moved an energy of adsorption by up to 0.04 eV (2.2%), a wider cell (where the site was the same) by 0.02 eV (1.0%), and more held layers by 0.08 eV (4.1%), where the percentages are of those energies' mean size.", "method": "Plane-wave PAW DFT in our DFT code. rev-vdW-DF2 made the structures and vibrations, from starts that learned potentials proposed, and r²SCAN+rVV10, optB88-vdW and RPBE are single points on those structures. optB88-vdW is close kin to rev-vdW-DF2, so their agreement shows little. RPBE has no dispersion, so it binds large fragments too weakly, to the slab and to each other. A star marks what is adsorbed. Energies are electronic, with no zero-point energy unless they say so. PET-MAD ran with D3 dispersion. The slab is Al32Ir32, with its lowest 32 atoms held, in a cell of 1.02 nm² by 25 Å, with a dipole correction. Its k-mesh is 2×2 shifted for structures and 3×3 for energies, which are extrapolated from a Gaussian smearing of 0.2 eV. Each energy had a search for lower electronic states. rev-vdW-DF2's also tested for a magnet, and the other methods have spin only where it found one. In a bond or a structure the slab's atoms are marked (s) and the layer's (l), and z is from the slab's highest atom under the layer alone. Atoms count as bonded within 1.22 times the sum of their covalent radii plus 0.1 Å, and hollows of different stacking aren't told apart. Wavenumbers are with the slab held still, so by the reduced mass the stretch of a bond to one of its atoms is too low, by up to about half where that atom is much the lighter. The layer is held still too, so the stretch of a heavy atom's bond to one of its light atoms can be several times too low. The layer's copies are spectators, and whatever the equation names is added to them. Every structure has that same count, which stay whole on the slab but are arranged anew, and its energy is taken against the layer alone, as its own search arranged it, which needn't be the lowest way. What is added can squeeze the spectators into the rest of a small cell, which can cost more than on a wide face at this coverage. Only a metal atom that is added, bare or in a complex, may bond to spectators, and not if one of its ligands is their like. Any other bond to one counts as another species, and so as another step. Whether such a layer would form, or last at a process's temperature, isn't tested here. Each reactant and product is at its lowest found, in a cell of its own with the whole layer.", "the_layer_alone_in_rev-vdW-DF2": {"copies_by_their_bonds": {"Cl to 2 Al and 1 Ir": 8}}, "search": "The learned potential PET-MAD began 18 scans and 40 guesses with the bonds half made, tried tops in 96 further arrangements of the spectators, and refined the lowest. DFT tried 3 of its lowest paths, and a lower one may exist. Moves between sites, of the spectators too, are taken to be faster than the step.", "known_errors": ["Against 15 barriers of small molecules on Ru, Rh, Ir and NiAl, derived from measurements (three are those of functionals that match molecular beams, one of them RPBE), the mean absolute error was 0.41 eV (46% of the mean size) in rev-vdW-DF2, 0.50 (55%) in r²SCAN+rVV10, 0.35 (39%) in optB88-vdW and 0.16 (18%) in RPBE. On average rev-vdW-DF2 put the 7 from the gas 0.56 eV (77%) too low, the 5 splittings on the surface 0.29 eV (31%) too low and the 3 recombinations 0.28 eV (22%) too high. In rev-vdW-DF2, 29 differences between them of over 0.2 eV (0.87 on average) were 58% off, and 86% had the right sign. So rev-vdW-DF2 missed our pass mark (0.2 eV and 25%, with differences under 50% off and 85% right in sign). RPBE met it. Trends between faces are barely tested. No measured case had a halogen, a precursor or a large ligand, or was on Mo or a silicide.", "That check is of clean faces. Among spectators only two values were checked, water's binding among O on Ru and CO's barrier to burning among O on Rh (with 0.44 of a layer, against the measured 0.5), and the mean absolute error was 0.18 eV (20% of the mean size) in rev-vdW-DF2, 0.33 (37%) in r²SCAN+rVV10, 0.18 (21%) in optB88-vdW and 0.27 (30%) in RPBE. These are too few for a pass.", "A lower arrangement may exist. A fragment that is no step's reactant has seldom had such a start.", "Of 161 random states and tops on covered faces, a search twice as long from another seed found one lower by over 0.1 eV for 29 (18%), by 1.12 eV at most, and only a higher one for 25. It found one for 1 of the 2 that had none.", "In 14 random cases with no spin in the narrower cells, VASP's r²SCAN+rVV10 gave the saddles' heights over their two ends within 0.008 eV of this program's on average (1.0% of their mean size), and 0.04 eV at worst."], "outcome": "The top is a saddle that was converged on DFT's forces, with a negative curvature along its mode. DFT relaxations from its two sides gave the structures before and after it. Those could stop at 0.05 eV/Å, so either may be a shelf and no true minimum.", "top_above_the_reactants_eV": {"covered": {"rev-vdW-DF2": 0.79, "r²SCAN+rVV10": 0.72, "optB88-vdW": 0.87, "RPBE": 1.35, "range": "0.63 eV, 68% of their mean size (0.15 eV without RPBE)"}, "clean": {"rev-vdW-DF2": 0.05, "r²SCAN+rVV10": 0.01, "optB88-vdW": 0.08, "RPBE": 0.18}}, "top_above_the_free_molecule_eV": {"covered": {"rev-vdW-DF2": 0.63, "r²SCAN+rVV10": 0.55, "optB88-vdW": 0.67, "RPBE": 1.4, "range": "0.85 eV, 105% of their mean size (0.12 eV without RPBE)", "signs": "agree"}, "clean": {"rev-vdW-DF2": -0.22, "r²SCAN+rVV10": -0.27, "optB88-vdW": -0.22, "RPBE": 0.16}}, "top_above_the_products_eV": {"covered": {"rev-vdW-DF2": 0.79, "r²SCAN+rVV10": 0.97, "optB88-vdW": 0.82, "RPBE": 0.71, "range": "0.26 eV, 32% of their mean size (0.18 eV without RPBE)"}, "clean": {"rev-vdW-DF2": 1.43, "r²SCAN+rVV10": 1.58, "optB88-vdW": 1.4, "RPBE": 1.26}}, "reaction_energy_eV": {"covered": {"rev-vdW-DF2": 0.0, "r²SCAN+rVV10": -0.25, "optB88-vdW": 0.05, "RPBE": 0.65, "range": "0.90 eV, 379% of their mean size (0.30 eV without RPBE)", "signs": "differ"}, "clean": {"rev-vdW-DF2": -1.37, "r²SCAN+rVV10": -1.56, "optB88-vdW": -1.32, "RPBE": -1.08}}, "rise_of_the_top_from_the_clean_face_eV": {"rev-vdW-DF2": 0.85, "r²SCAN+rVV10": 0.82, "optB88-vdW": 0.89, "RPBE": 1.23, "range": "0.41 eV, 43% of their mean size (0.07 eV without RPBE)", "signs": "agree"}, "rates": {"about": "By transition-state theory, at kT/h over the highest in free energy of the top and the two sides, with no tunnelling, diffusion or count of equivalent paths. Where two fragments meet, a constant is per site, and is to be multiplied by both coverages. The adsorbate's atoms vibrate harmonically on a rigid slab, with imaginary modes and those under 50 cm⁻¹ raised to that, which understates the entropy of what is loosely bound. They leave out the layer's own vibrations and the entropy of its arrangements.", "°C": [200, 300, 400], "forward": {"rev-vdW-DF2_zero_point_change_to_the_top_eV": -0.07, "rev-vdW-DF2_prefactor_over_the_top_at_300_°C_per_s": "1.8e+11", "log10_rate_constant_per_s": {"rev-vdW-DF2": [3.6, 4.9, 5.8], "r²SCAN+rVV10": [4.4, 5.6, 6.4], "optB88-vdW": [2.8, 4.3, 5.3], "RPBE": [-2.3, 0.0, 1.7], "range": [6.7, 5.6, 4.7], "range_without_RPBE": [1.6, 1.3, 1.1]}}, "backward": {"rev-vdW-DF2_zero_point_change_to_the_top_eV": -0.11, "rev-vdW-DF2_prefactor_over_the_top_at_300_°C_per_s": "6.0e+12", "log10_rate_constant_per_s": {"rev-vdW-DF2": [5.4, 6.8, 7.7], "r²SCAN+rVV10": [3.6, 5.2, 6.4], "optB88-vdW": [5.1, 6.5, 7.5], "RPBE": [6.4, 7.5, 8.4], "range": [2.8, 2.3, 2.0], "range_without_RPBE": [1.8, 1.6, 1.3]}}, "from_the_gas": {"about": "Of an ideal gas that is trapped at every collision, and then either leaves or takes this step, on 15 sites a nm². It assumes a free way to where the path begins, which may be a ready hole in the layer, so the real chance may be orders of magnitude lower.", "collisions_per_site_and_s_at_10_Pa": [13000.0, 12000.0, 11000.0], "log10_chance_per_collision_if_the_way_in_is_free": {"rev-vdW-DF2": [-9.0, -7.8, -7.0], "r²SCAN+rVV10": [-8.1, -7.1, -6.3], "optB88-vdW": [-9.3, -8.1, -7.2], "RPBE": [-17.1, -14.5, -12.7], "range": [9.0, 7.4, 6.4], "range_without_RPBE": [1.2, 1.0, 0.9]}}}, "in_rev-vdW-DF2": {"apart": {"HCl*": "it lies clear of the slab", "Cl*": "Cl to 1 Al", "H*": "H to 1 Ir"}, "along_the_path": {"before": {"eV_against_the_top_on_the_structures_mesh": -0.52, "parting_Cl1–H2_Å": 1.3, "bonded": "it lies clear of the slab"}, "top": {"eV_against_the_top_on_the_structures_mesh": 0.0, "parting_Cl1–H2_Å": 1.53, "bonded": "Cl to 1 Al; H to 1 Ir"}, "after": {"eV_against_the_top_on_the_structures_mesh": -0.38, "parting_Cl1–H2_Å": 2.23, "bonded": "Cl to 1 Al; H to 1 Al and 1 Ir"}}, "at_the_top": {"bonds_to_the_slab_Å": {"Cl1–Al(s)": [2.69], "H2–Ir(s)": [1.92]}, "own_bonds_Å": {"Cl1–H2": 1.53}, "bader_charge_e": -0.32, "bader_charges_e": {"Cl1": -0.48, "H2": 0.16}, "work_function_eV": {"the_layer_alone": 5.58, "with_it": 5.85}, "wavenumbers_cm-1": "440i 93 149 273 691 943", "to_the_nearest_spectators_Å": ["H2–Cl(l) 2.46", "Cl1–Cl(l) 3.22", "Cl1–Cl(l) 3.56"], "structure_Å": "Cl1 0.00 0.00 2.65; H2 -0.80 0.00 1.34; Al(s) 1.00 0.71 0.25; Ir(s) -1.52 0.56 -0.34; Cl(l) -2.78 1.44 1.58; Cl(l) 2.77 1.40 1.78; Cl(l) -0.81 -3.34 1.72"}}, "notes": ["On the clean face, the saddle's mode hardly changes the reacting Cl–H distance, so it's mainly another motion, such as a turn, a slide or an approach to the slab."], "run_times": ["a search for a fragment's layers with the learned potential PET-MAD (80 atoms): 2,032 s on 16 vCPUs (AMD EPYC).", "anneals by molecular dynamics, and relaxations with a learned potential, and not DFT (72 atoms): 93 s on one shared H100.", "relaxations with a learned potential, and not DFT (72 atoms): 2 s on one shared H100.", "rev-vdW-DF2 relaxation of a slab in our DFT code, 4 runs (72 atoms): 51 to 151 s each on 16 vCPUs (AMD EPYC, Intel Xeon).", "rev-vdW-DF2 single point on a slab in our DFT code, with a search for lower electronic states, 4 runs (72 to 74 atoms): 19 to 331 s each on 16 vCPUs (AMD EPYC).", "a search for a fragment's poses with the learned potential PET-MAD (66 atoms): 126 s on 16 vCPUs (Intel Xeon).", "a search for a step's saddles with the learned potential PET-MAD, 2 runs (66 to 74 atoms): 532 to 953 s each on 16 vCPUs (Intel Xeon).", "a search for a fragment's poses among spectators with the learned potential PET-MAD (74 atoms): 191 s on 16 vCPUs (Intel Xeon).", "rev-vdW-DF2 search for a saddle and its ends in our DFT code, with the learned potential PET-MAD choosing the steps (74 atoms): 569 s on 16 vCPUs (AMD EPYC).", "r²SCAN+rVV10 single point on a slab in our DFT code, with a search for lower electronic states, 2 runs (72 to 74 atoms): 133 to 315 s each on 16 vCPUs (AMD EPYC, Intel Xeon).", "optB88-vdW single point on a slab in our DFT code, with a search for lower electronic states, 2 runs (72 to 74 atoms): 43 to 59 s each on 16 vCPUs (AMD EPYC).", "RPBE single point on a slab in our DFT code, with a search for lower electronic states, 2 runs (72 to 74 atoms): 35 to 103 s each on 16 vCPUs (AMD EPYC, Intel Xeon).", "rev-vdW-DF2 force constants of an adsorbate by finite differences in our DFT code (74 atoms): 193 s on 16 vCPUs (AMD EPYC)."]}